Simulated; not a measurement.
{"formula": "Y2Pt3InSi4", "space_group": "P-4m2", "property": "optical response and colour of a metal", "method": {"name": "r²SCAN", "program": "dft", "known_error": "In our tests on 21 metals, its reflectance near 633 nm missed the measured one by 4 percentage points in the median, but by 19 to 28 in copper, TiN and AuAl₂, and in an earlier test by 38 in VN."}, "notes": ["The spectrum is that of independent particles, without local fields or spin–orbit coupling. The free electrons' damping isn't calculated, but taken as 0.1 eV. The transitions between bands are smeared by 0.1 eV, and their lifetimes, which would smooth peaks and dips, are left out.", "A reflectance is a flat surface's at normal incidence, and the colour is that of its mirror reflection in daylight. They and ε are means over polarisations. The film is free-standing and has that mean ε, and the sunlight is AM1.5G. The sphere is far smaller than the wavelength, and a value for a range is a mean over photon energy.", "The lowest plasmon is taken as the first energy at which ε₁ rises through zero with an ε₂ under 2, or under 5 if that zero is sharp. The strongest peak of energy loss can lie far higher. Over 8 eV ε₁ often grazes zero, so the plasmon can be many eV wide, and another zero could have counted. Its energy hasn't been tested against measurement."], "values": {"unscreened_plasma_energy_of_free_electrons_eV": 4.63, "least_unscreened_plasma_energy_over_polarisations_eV": 2.64, "polarisation_of_plasmon_and_onset": "across c", "lowest_plasmon_eV": 17.0, "interband_onset_eV": null, "reflectance_percent": {"450 nm": 46, "550 nm": 44, "633 nm": 46, "650 nm": 47}, "permittivity_at_633_nm": {"ε1": 3.5, "ε2": 15}, "interband_ε2": {"0.5 eV": 51, "0.75 eV": 25, "1 eV": 20, "1.25 eV": 15, "1.5 eV": 14, "2 eV": 15, "3 eV": 15, "5 eV": 8.6}, "colour_CIELAB": {"L*": 72, "a*": 2, "b*": -2, "C*": 2}, "sunlight_absorbed_by_an_opaque_piece_percent": 47, "daylight_through_a_10_nm_film_percent": 29, "width_of_hyperbolic_range_eV": 0.0, "absorption_of_a_small_sphere_in_water_um2_per_um3": {"400 to 700 nm": 14, "700 to 1350 nm": 7.8}, "mean_interband_ε2_from_800_to_2500_nm": 22}, "structure": {"cell": {"a": 4.156, "c": 10.376}, "sites": [["Y", "2g", 0, 0.5, 0.2607], ["Pt", "1a", 0, 0, 0], ["Pt", "2g", 0, 0.5, 0.6195], ["In", "1b", 0.5, 0.5, 0], ["Si", "1c", 0.5, 0.5, 0.5], ["Si", "1d", 0, 0, 0.5], ["Si", "2g", 0, 0.5, 0.8464]], "relaxed_in": "r²SCAN", "starting_structure": "a calculated one from the Alexandria database"}, "ground_state": {"method": "r²SCAN", "program": "dft", "energy_above_hull_meV_per_atom": 53, "magnetic_order": "none"}, "notes_on_the_results": {"notes": ["The free electrons' plasma energy is 4.63 eV (5.4 across c and 2.6 along c). The plasmon is given for light polarised across c, where the crystal conducts best. That polarisation's ε₁ first rises through zero at 1.50 eV, but with an ε₂ of 13 that is too damped to count as a plasmon. The lowest zero that is sharp, or has little loss, is the plasmon at 17.00 eV.", "For light polarised across c, the ε₂ of the transitions between bands is already over 1 at 0.3 eV, the lowest energy that is looked at, so no onset is given. A clear window, in which it stays under 1 just above the plasmon, is looked for only where the plasmon lies under 5 eV.", "At 633 nm, depending on the polarisation, it reflects 44% across c and 49% along c, a contrast of 5 points.", "The absorption of a small sphere of it in water has no strong, clear peak between 0.5 and 5 eV, but rises to 55 μm² per μm³ by 5 eV. The sphere's plasmon needs ε₁ near −3.5 and a small ε₂.", "From 5.77 eV to 7.02 eV, ε₁ is negative for one polarisation and positive for another, and that is the widest of several such stretches. But to count as hyperbolic it has to be larger in size than ε₂ in both, and no such range is 0.05 eV wide. Within that stretch it comes nearest at 6.12 eV, where ε is 0.86 + 6.5i across c and −1.2 + 6.4i along c."]}, "run_times": {"this_property": ["r²SCAN single point with independent-particle optics (10 atoms, 384 k-points, 192-point k-mesh for the optics, 132 bands, k·p interpolation between the k-points): 86 s on 4 vCPUs (AMD EPYC)."]}}